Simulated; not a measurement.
{"formula": "ThVO4Cl", "space_group": "C2/m", "property": "effective masses", "method": {"name": "r²SCAN without spin–orbit coupling or phonons, as the bare bands' conductivity masses, averaged over each edge's carriers at 300 K", "program": "The DFT code and BoltzTraP2 26.3.1"}, "notes": ["A carrier's mass is the harmonic mean over directions.", "The distance to the next band is the least at one k-point, among the states within 0.1 eV of the edge.", "A density-of-states mass gives the effective density of states at 300 K, and can lie under the conductivity mass where a band isn't parabolic.", "Values are capped at 50 mₑ. A heavier mass is only rough, and the interpolation's noise can make it far too light.", "In reality an actinide's 5f bands are much changed by spin–orbit coupling and by correlation, which are left out, so the figures for any edge that is made of them are only a rough guide.", "Coordinates of k are in the reciprocal axes of the conventional cell.", "The remaining notes are on the crystal's structure and ground state.", "In our tests on thirteen oxides of pentavalent V, the gap in r²SCAN was from 13% narrower than the measured one to 30% wider, and more often wider."], "caution": "Some of these results are doubtful; see the notes after them.", "values": {"electron_mass_mₑ": 3.3, "electron_masses_by_direction_mₑ": {"at 6° from the normal to the bc plane": 2.6, "along b": 3.6, "at 6° from c": 4.0}, "electron_density_of_states_mass_mₑ": 2.9, "effective_density_of_conduction_states_at_300_K_per_cm3": 1.2e+20, "conduction_bottom_at": "zone-boundary point k = (0, 0, 0.5)", "distance_to_the_next_conduction_band_eV": 0.01, "hole_mass_mₑ": 1.9, "hole_masses_by_direction_mₑ": {"along c": 0.65, "normal to the bc plane": "over 50", "along b": "over 50"}, "hole_density_of_states_mass_mₑ": 8.2, "effective_density_of_valence_states_at_300_K_per_cm3": 5.9e+20, "valence_top_at": "Γ", "distance_to_the_next_valence_band_eV": 0.14}, "structure": {"cell": {"a": 10.284, "b": 7.24, "c": 6.82, "beta": 105.59}, "sites": [["Th", "4i", 0.2347, 0, 0.1298], ["V", "4i", 0.3629, 0, 0.7306], ["O", "4i", 0.286, 0, 0.4799], ["O", "4i", 0.4688, 0, 0.2276], ["O", "8j", 0.1907, 0.3181, 0.1423], ["Cl", "4i", 0.0171, 0, 0.7642]], "relaxed_in": "r²SCAN", "starting_structure": "a calculated one from the Alexandria database"}, "ground_state": {"method": "r²SCAN", "program": "dft", "energy_above_hull_meV_per_atom": 0, "magnetic_order": "none"}, "notes_on_the_results": {"notes": ["Holes, whose edge lies at Γ: 0.65 mₑ along c, 110 normal to the bc plane and 220 along b, with a harmonic mean of 1.93. Their density-of-states mass, with all bands and valleys, is 8.22 mₑ. At the edge's own wavevector, the next band lies 0.24 eV lower. Among the states within 0.1 eV of the edge, that vertical distance falls to about 0.14 eV."], "on_the_method": {"known_error": "We have no test on bands as narrow as its electrons', whose masses depend strongly on the functional, and whose real carriers often hop as small polarons."}}, "run_times": {"this_property": ["r²SCAN single point with band energies, 5 runs (14 atoms, 48 k-points): from 7 s (bands at 72 k-points) to 18 s (bands at 320 k-points) on 16 vCPUs (AMD EPYC), summing to 64 s.", "BoltzTraP2, band interpolation and Boltzmann transport (14 atoms, 8 bands, 593 irreducible k-points): 8 s on 4 vCPUs (Intel Xeon).", "Together these used 18 vCPU-minutes."]}}